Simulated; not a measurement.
{"formula": "TlCeIn2I6", "space_group": "R3", "property": "magnetic ordering temperature, exchange couplings and magnons", "method": {"name": "r²SCAN+U (U = 1 eV on Ce) fit to collinear orders' energies, with a classical Monte Carlo", "program": "The DFT code and UppASD 6.0.2", "known_error": "Our tests had too few crystals with such spins to give its error."}, "notes": ["These values belong to the calculated collinear order, which may well not be the real one, and another order would have others.", "The couplings are from the energies of collinear orders, with the relaxed crystal held. 10 runs were made, in cells of up to 40 atoms. The k-meshes have 6 to 16 points.", "The remaining notes are on the crystal's structure and ground state.", "In our tests on UO₂, CeO₂ and CeF₃, the gap in r²SCAN+U was about 1 to 3 eV too narrow (against the measured gaps in Chen and Kaltsoyannis, J. Phys. Chem. C 126, 11426, 2022; Lukens et al., Chemical Science, 2023; and Itoh et al., Journal of Luminescence, 2009).", "r²SCAN+U can choose the wrong magnetic order, or give one to a crystal that really has none."], "caution": "Some of these results are doubtful; see the notes after them.", "values": {"curie_temperature_K": null}, "structure": {"cell": {"a": 8.672, "c": 22.238}, "sites": [["Tl", "3a", 0, 0, 0], ["Ce", "3a", 0, 0, 0.4907], ["In", "3a", 0, 0, 0.2923], ["In", "3a", 0, 0, 0.8032], ["I", "9b", 0.0062, 0.3849, 0.2326], ["I", "9b", 0.0486, 0.6668, 0.0674]], "relaxed_in": "r²SCAN+U (U = 1 eV on Ce)", "starting_structure": "a calculated one from the Alexandria database"}, "ground_state": {"method": "r²SCAN+U", "program": "dft", "energy_above_hull_meV_per_atom": 39, "magnetic_order": "ferromagnetic", "kind_of_order_is_decided_in_this_method": false}, "notes_on_the_results": {"notes": ["The fit is too poor for any of the figures below to be given as a value. Such a misfit comes from couplings of more than two spins, from orbitals that are filled differently in different orders, or from longer couplings than could be fitted.", "They are fitted to E = −Σ J e·e over pairs of unit vectors, so a positive J favours parallel spins. There are 2 couplings, out to 8.9 Å, which take in those of longer bonds. The fit misses the energies by 0.01 meV per spin, where those energies span 0.04 meV per spin. The spins are Ce 1.0 μB, by the orders' net moments. Spin–orbit coupling is left out, and the functional describes the f moments of Ce badly, so what follows may be far from the truth.", "No coupling reaches 0.01 meV, so its spins are as good as free, and there are no values.", "The remaining notes are on the crystal's structure and ground state.", "The magnetic order is undecided, since the lowest states are too close to rank with confidence. The spins lie 8.7 Å or more apart and hardly couple, so they would be paramagnetic at all but the lowest temperatures."]}, "run_times": {"this_property": ["r²SCAN+U single point, 10 runs (spin-polarised): from 45 s (20 atoms, 16 k-points) to 6.7 min (40 atoms, 6 k-points) on 16 vCPUs (Intel Xeon), summing to 27 min."]}}